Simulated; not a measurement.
{"formula": "Ba4SnI4", "space_group": "C2/m", "property": "Mössbauer parameters", "of": {"nucleus": "119Sn"}, "method": {"name": "r²SCAN+rVV10", "program": "dft", "known_error": "In our tests its isomer shifts missed 27 measured ones by 0.12 mm/s on average, and its splittings were typically a quarter off, and too large for tin(II)."}, "notes": ["The parameters are for atoms at rest. Velocities are for the γ ray of 23.87 keV. The splitting has the sign of eQVzz, for the excited level's tabulated quadrupole moment Q of −132 mb (Stone, IAEA, INDC(NDS)-0833, 2021).", "The isomer shift is against CaSnO₃ or SnO₂, from the density at the nucleus by a straight line that is fitted to the measured shifts of 27 sites. How well it ranks similar crystals hasn't been tested.", "Spin–orbit coupling is left out, which can move the gradients at and beside Sn and I. In our tests it moved some heavy elements' by next to nothing, and Bi's in Bi₂Se₃ by over half."], "caution": "The crystal's structure or ground state is in some doubt; see the notes after the results.", "structure": {"cell": {"a": 16.791, "b": 5.067, "c": 11.564, "beta": 116.97}, "sites": [["Ba", "4i", 0.1825, 0, 0.2852], ["Ba", "4i", 0.415, 0, 0.1099], ["Sn", "2a", 0, 0, 0], ["I", "4i", 0.2084, 0, 0.8061], ["I", "4i", 0.3904, 0, 0.575]], "relaxed_in": "r²SCAN+rVV10", "starting_structure": "a calculated one from the Alexandria database"}, "values": {"sites": {"Sn": {"isomer_shift_mm_per_s": 1.95, "quadrupole_splitting_mm_per_s": -0.26, "Vzz_1e21_V_per_m2": 3.03, "asymmetry": 0.37, "Vzz_axis": "at 81° to its shortest bond (to Ba)"}}}, "ground_state": {"method": "r²SCAN+rVV10", "program": "dft", "energy_above_hull_meV_per_atom": 18, "magnetic_order": "none"}, "notes_on_the_results": {"notes": ["By Löwdin's projections, Sn's valence shell holds 1.38 s and 3.41 p electrons, of which the p orbital along the axis of Vzz holds 1.14 electrons, and the two across it 1.13 each on average. These counts move charge from anions to cations, so they compare only between sites with like neighbours, and to about 0.03 electron. In our tests an imbalance of under 0.2 electron followed the gradient poorly. In a few test crystals an s electron was worth about +3.6 mm/s of shift, and a p electron −0.4.", "The remaining notes are on the crystal's structure and ground state.", "In r²SCAN+rVV10, a gap as narrow as this crystal's is often half the real one, or less."]}, "run_times": {"this_property": ["r²SCAN+rVV10 single point with electric field gradients (9 atoms, 108 k-points): 11 s on 16 vCPUs (AMD EPYC).", "r²SCAN+rVV10 single point (9 atoms, 108 k-points): 23 s on 16 vCPUs (Intel Xeon).", "Together these used 9.1 vCPU-minutes."]}}